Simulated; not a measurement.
{"material": "amorphous Ge₃₉Sb₂₇Te₃₄", "family": "infrared chalcogenide glasses", "design": {"base": "Te", "second": "Ge", "second_percent": 39, "third": "Sb", "third_percent": 27, "fourth": null, "fourth_percent": 0}, "nominal_atomic_percent": {"Ge": 39.0, "Sb": 27.0, "Te": 34.0}, "method": "One cell of this glass, which learned potentials quenched from the melt and DFT then relaxed. One cell's values scatter about the glass's. The melts were cooled under a load, which was chosen to bring six trial glasses near their measured densities. So fast a quench leaves more disorder than a real glass has, and the composition may really crystallise or unmix. The cells were relaxed in r²SCAN+rVV10 at one k-point, without spin, first by VASP and then more tightly by our DFT code, which moved this cell's atoms by up to 0.03 Å. The density, the neighbours, the spectrum and HSE06's levels are our DFT code's, of the cells as it left them. The moduli, the formation energy and any dielectric constant are VASP's, of the cells as VASP had left them. A cell counts as relaxed if no force is over 0.15 eV/Å. A learned potential proposes how the ions follow a strain or a field, and directions in which it slides are pinned. That can leave one cell's modulus a fifth too high. The moduli are Voigt's averages, an upper bound. Neighbours are counted within 0.4 Å of the sum of their covalent radii but not across four-membered rings, and their means are over the atoms. The mean bond length averages each kind of bond's median. The formation energy is from the elements' crystals and molecules, whose runs had their own cutoff and k-meshes, with no correction. The electrons' responses are plain r²SCAN's. The spectrum is our DFT code's, of independent electrons on a 2×2×2 mesh, with the empty bands raised by HSE06's shift. Tauc's line is fitted where α is 100,000 to 400,000 per cm. The index is at 1550 nm, from that spectrum alone. The index leaves out the defects' absorption, below the Tauc gap or under 0.25 eV in r²SCAN. A nearly gapless cell's index can be a fifth from the others'. In plain r²SCAN this cell's gap is 0.30 eV at Γ, but 0.07 eV on the spectrum's mesh, so a gap at Γ overstates its band gap.", "check_against_measurements": {"summary": "Against measurements on chalcogenide films and glasses, this method's mean error, and its root-mean-square error in a change, were: density 3% low and 4% (32 cases, and 1 with no value); Young's modulus 14% low and 20% (32 cases); index 7% high and 11% (18 cases); dielectric constant κ 4% high and 24% (8 cases, and 2 with no value); Tauc gap 22% low and 29% (27 cases). Over amorphous materials of all sorts, they were 1% high and 2% for 50 bond lengths, and 1% high and 13% for 53 coordination numbers. Between like materials the Tauc gap did no better than predicting no change. There were too few cases to judge dielectric constant κ. No formation energy or thermal conductivity was compared. The check didn't have our DFT code's relaxation, spectra and levels, so the errors with those are untested.", "properties": {"density": {"bar": "met", "least_change_taken_as_resolved": "10%"}, "Young's modulus": {"bar": "missed, with an error in a change of 20%, against a bar of 13% and 44% for predicting no change", "least_change_taken_as_resolved": "22%"}, "refractive index": {"bar": "missed, with an error in a change of 11%, against a bar of 3.5% and 22% for predicting no change", "least_change_taken_as_resolved": "13%"}, "mean bond length": {"bar": "missed, with an error in a change of 2.7% among films, against a bar of 2% and 22% for predicting no change", "least_change_taken_as_resolved": "4%"}, "mean coordination number": {"bar": "missed, with an error in a change of 13% (15% among films), against a bar of 10% and 69% for predicting no change", "least_change_taken_as_resolved": "17%"}}, "failed": {"Tauc gap, between like materials": "an error in a change of 29%, against a bar of 9% and 24% for predicting no change"}}, "atoms_in_the_cell": {"Ge": 40, "Sb": 28, "Te": 35}, "density_g_per_cm3": 5.717, "youngs_modulus_gpa": null, "mean_coordination": 3.223, "mean_bond_length_angstrom": 2.703, "formation_energy_ev_per_atom": 0.095, "refractive_index": 5.231, "tauc_gap_ev": 0.282, "bulk_modulus_gpa": null, "shear_modulus_gpa": null, "hse06_gap_between_levels_at_gamma_ev": 0.469, "failures": ["It gave no response to a field. As VASP had left it, its gap in r²SCAN is under 0.25 eV, which is too narrow for a finite field."], "structure_from_the_learned_potential": {"cubic_cell_side_angstrom": 14.619, "positions_angstrom": {"Ge": [[3.322, 3.987, 5.347], [13.544, 1.256, 9.237], [4.443, 4.509, 13.906], [0.517, 8.136, 4.146], [2.406, 9.657, 8.62], [11.814, 7.109, 9.64], [6.535, 1.848, 5.871], [2.522, 6.585, 11.261], [5.036, 7.502, 4.693], [5.991, 9.133, 1.212], [0.096, 7.118, 6.381], [2.917, 8.834, 4.245], [6.799, 10.477, 7.391], [4.885, 10.096, 8.982], [12.765, 0.592, 0.502], [12.189, 3.617, 6.0], [5.181, 5.462, 6.133], [8.972, 11.313, 8.336], [13.465, 5.195, 9.396], [0.29, 1.021, 11.235], [2.508, 14.516, 0.059], [7.623, 3.767, 8.989], [12.942, 1.052, 12.722], [14.152, 4.818, 7.064], [3.587, 3.227, 1.225], [0.54, 5.065, 11.252], [11.58, 13.991, 11.566], [9.943, 3.643, 7.563], [9.709, 9.989, 2.283], [7.499, 3.33, 2.54], [6.13, 5.68, 8.479], [8.017, 3.993, 11.557], [11.751, 9.362, 5.59], [0.363, 1.372, 7.269], [4.962, 6.056, 10.704], [4.742, 14.43, 13.595], [1.561, 2.935, 12.058], [10.355, 1.15, 0.784], [1.727, 2.23, 14.459], [12.043, 3.38, 12.421]], "Sb": [[14.472, 6.864, 1.864], [9.711, 3.13, 13.688], [2.495, 5.011, 2.951], [13.038, 12.571, 0.866], [8.011, 7.583, 8.811], [5.47, 1.488, 2.135], [8.935, 12.142, 13.111], [12.22, 13.554, 9.052], [12.316, 8.724, 1.658], [1.628, 13.443, 10.572], [4.238, 12.272, 3.05], [1.812, 3.58, 7.542], [3.794, 10.603, 12.934], [14.05, 2.891, 0.939], [11.753, 3.211, 9.724], [8.053, 14.429, 4.934], [0.371, 11.182, 7.573], [8.599, 13.781, 0.893], [10.851, 7.316, 14.119], [8.699, 5.176, 0.868], [13.969, 11.579, 10.209], [7.882, 13.727, 8.889], [13.532, 5.514, 13.319], [11.772, 11.723, 12.971], [4.37, 0.071, 10.963], [0.353, 3.111, 3.591], [13.197, 8.762, 7.793], [7.316, 8.713, 5.444]], "Te": [[3.143, 11.1, 5.487], [5.875, 8.609, 10.932], [2.042, 14.046, 7.635], [13.052, 1.107, 5.492], [10.754, 12.657, 2.55], [5.61, 12.191, 14.591], [5.881, 6.695, 2.346], [1.99, 13.968, 2.543], [1.489, 12.413, 13.454], [9.759, 0.368, 7.152], [9.108, 0.179, 11.47], [7.438, 4.284, 5.111], [8.776, 9.285, 14.356], [9.324, 6.309, 11.131], [2.847, 6.571, 13.883], [0.267, 9.091, 0.161], [9.747, 2.023, 3.227], [1.595, 9.081, 11.072], [10.504, 7.651, 3.933], [4.119, 3.189, 11.563], [2.499, 7.26, 7.495], [12.785, 8.108, 12.126], [3.298, 9.86, 1.816], [6.047, 12.887, 6.539], [10.347, 11.542, 6.053], [13.745, 10.388, 4.128], [12.676, 4.801, 3.639], [7.169, 10.571, 3.289], [10.269, 10.122, 10.157], [5.881, 1.889, 8.391], [4.133, 1.527, 4.885], [5.317, 11.98, 10.817], [10.252, 6.334, 7.301], [6.696, 5.734, 13.269], [6.7, 1.48, 14.059]]}}, "structure_relaxed_by_dft": {"cubic_cell_side_angstrom": 14.63, "positions_angstrom": {"Ge": [[3.33, 4.04, 5.408], [13.562, 1.232, 9.312], [4.419, 4.539, 13.888], [0.506, 8.066, 4.16], [2.389, 9.683, 8.602], [11.687, 7.117, 9.548], [6.505, 1.858, 5.801], [2.52, 6.598, 11.263], [5.099, 7.564, 4.647], [6.023, 9.181, 1.178], [0.082, 7.071, 6.409], [2.916, 8.809, 4.248], [6.758, 10.681, 7.309], [4.892, 10.126, 8.933], [12.853, 0.548, 0.606], [12.17, 3.477, 6.031], [5.221, 5.523, 6.087], [8.935, 11.409, 8.418], [13.381, 5.2, 9.424], [0.271, 0.941, 11.325], [2.607, 14.521, 0.117], [7.501, 3.82, 8.865], [12.937, 1.069, 12.827], [14.115, 4.756, 7.12], [3.637, 3.282, 1.248], [0.493, 5.06, 11.259], [11.572, 14.011, 11.65], [9.885, 3.604, 7.726], [9.744, 9.967, 2.012], [7.583, 3.278, 2.529], [6.128, 5.781, 8.398], [8.116, 3.906, 11.315], [11.841, 9.428, 5.6], [0.432, 1.297, 7.359], [5.019, 6.269, 10.653], [4.807, 14.439, 13.595], [1.497, 2.907, 12.123], [10.475, 1.166, 0.946], [1.78, 2.222, 14.512], [12.075, 3.431, 12.563]], "Sb": [[14.446, 6.821, 1.851], [9.711, 2.938, 13.712], [2.492, 5.011, 3.006], [13.147, 12.546, 0.949], [8.133, 7.568, 8.544], [5.503, 1.511, 2.131], [8.968, 12.101, 13.157], [12.198, 13.578, 9.114], [12.359, 8.738, 1.551], [1.608, 13.345, 10.711], [4.245, 12.268, 3.126], [1.814, 3.599, 7.614], [3.943, 10.588, 12.842], [14.132, 2.847, 1.006], [11.743, 3.17, 9.873], [8.062, 14.383, 4.94], [0.31, 11.239, 7.561], [8.761, 13.765, 1.02], [10.72, 7.262, 14.109], [8.759, 5.049, 0.756], [13.907, 11.583, 10.214], [7.809, 13.831, 8.952], [13.607, 5.576, 13.392], [11.847, 11.731, 13.048], [4.338, 0.249, 11.009], [0.394, 3.078, 3.664], [13.261, 8.779, 7.81], [7.319, 8.897, 5.417]], "Te": [[3.003, 11.118, 5.467], [5.994, 8.728, 10.917], [2.136, 13.985, 7.759], [13.175, 0.981, 5.552], [10.878, 12.565, 2.673], [5.706, 12.161, 14.531], [5.953, 6.753, 2.307], [2.002, 13.949, 2.611], [1.625, 12.369, 13.575], [9.63, 0.506, 7.213], [9.033, 0.127, 11.475], [7.473, 4.3, 5.068], [8.57, 9.118, 14.057], [9.237, 6.312, 10.935], [2.828, 6.621, 13.897], [0.272, 8.988, 0.064], [9.799, 2.047, 3.383], [1.621, 9.102, 11.079], [10.451, 7.906, 3.868], [4.02, 3.203, 11.587], [2.487, 7.252, 7.556], [12.602, 7.947, 12.059], [3.296, 9.884, 1.838], [5.912, 13.026, 6.429], [10.392, 11.58, 6.201], [13.82, 10.387, 4.105], [12.756, 4.777, 3.72], [7.289, 10.647, 3.165], [9.91, 10.139, 10.368], [5.824, 1.89, 8.326], [4.052, 1.568, 4.874], [5.206, 12.101, 10.702], [10.17, 6.247, 7.059], [6.683, 5.593, 13.025], [6.729, 1.474, 14.129]]}}, "structure_as_vasp_had_left_it": {"cubic_cell_side_angstrom": 14.647, "positions_angstrom": {"Ge": [[3.335, 4.046, 5.415], [13.578, 1.226, 9.323], [4.424, 4.551, 13.909], [0.509, 8.071, 4.166], [2.384, 9.7, 8.608], [11.693, 7.13, 9.555], [6.519, 1.862, 5.805], [2.522, 6.604, 11.278], [5.109, 7.577, 4.653], [6.028, 9.185, 1.172], [0.084, 7.08, 6.419], [2.92, 8.822, 4.258], [6.761, 10.701, 7.313], [4.89, 10.153, 8.937], [12.868, 0.541, 0.612], [12.182, 3.477, 6.039], [5.228, 5.532, 6.092], [8.939, 11.435, 8.421], [13.393, 5.21, 9.44], [0.274, 0.937, 11.34], [2.613, 14.538, 0.118], [7.513, 3.829, 8.875], [12.952, 1.066, 12.845], [14.131, 4.762, 7.133], [3.64, 3.289, 1.252], [0.491, 5.066, 11.279], [11.584, 14.025, 11.661], [9.901, 3.61, 7.738], [9.756, 9.98, 2.012], [7.589, 3.279, 2.531], [6.133, 5.792, 8.405], [8.134, 3.913, 11.329], [11.851, 9.437, 5.598], [0.439, 1.298, 7.373], [5.023, 6.271, 10.664], [4.816, 14.451, 13.611], [1.499, 2.91, 12.139], [10.484, 1.161, 0.946], [1.782, 2.225, 14.531], [12.094, 3.433, 12.581]], "Sb": [[14.465, 6.819, 1.853], [9.72, 2.937, 13.72], [2.492, 5.022, 3.011], [13.173, 12.55, 0.947], [8.137, 7.592, 8.547], [5.502, 1.507, 2.141], [8.975, 12.111, 13.161], [12.205, 13.587, 9.117], [12.37, 8.741, 1.559], [1.61, 13.348, 10.726], [4.256, 12.278, 3.128], [1.821, 3.605, 7.631], [3.953, 10.591, 12.857], [14.144, 2.852, 1.01], [11.756, 3.17, 9.889], [8.086, 14.398, 4.938], [0.302, 11.254, 7.562], [8.76, 13.779, 1.016], [10.724, 7.26, 14.126], [8.767, 5.054, 0.753], [13.916, 11.588, 10.232], [7.806, 13.862, 8.956], [13.622, 5.585, 13.423], [11.865, 11.735, 13.056], [4.348, 0.232, 11.012], [0.399, 3.071, 3.674], [13.27, 8.794, 7.814], [7.338, 8.91, 5.424]], "Te": [[3.0, 11.137, 5.477], [5.991, 8.741, 10.922], [2.146, 14.0, 7.771], [13.2, 0.979, 5.558], [10.889, 12.569, 2.665], [5.715, 12.17, 14.558], [5.963, 6.755, 2.311], [2.006, 13.964, 2.616], [1.63, 12.379, 13.597], [9.641, 0.532, 7.225], [9.04, 0.129, 11.487], [7.488, 4.313, 5.073], [8.577, 9.13, 14.074], [9.237, 6.332, 10.951], [2.835, 6.64, 13.917], [0.269, 8.996, 0.062], [9.812, 2.052, 3.387], [1.626, 9.116, 11.095], [10.462, 7.902, 3.869], [4.026, 3.21, 11.609], [2.494, 7.262, 7.569], [12.613, 7.954, 12.079], [3.29, 9.892, 1.84], [5.919, 13.049, 6.424], [10.392, 11.592, 6.196], [13.832, 10.397, 4.1], [12.776, 4.783, 3.724], [7.291, 10.659, 3.163], [9.919, 10.149, 10.364], [5.826, 1.9, 8.334], [4.057, 1.566, 4.882], [5.238, 12.119, 10.725], [10.184, 6.268, 7.068], [6.693, 5.601, 13.045], [6.747, 1.467, 14.153]]}}, "notes_on_the_results": {"why_null": "Values of youngs_modulus_gpa, bulk_modulus_gpa and shear_modulus_gpa that aren't known to be sound are left out."}, "run_times": ["melt and quench on a learned NEP in LAMMPS, and an anneal on PET-MAD-S 1.6, 6 runs (97 to 103 atoms): 801 to 1,514 s each on 4 vCPUs (AMD EPYC, Intel Xeon).", "r²SCAN+rVV10 relaxation in our DFT code, 6 runs (97 to 103 atoms): 61 to 218 s each on 8 vCPUs (AMD EPYC).", "r²SCAN optical spectrum and HSE06 levels in our DFT code, 6 runs (97 to 103 atoms): 91 to 212 s each on 16 vCPUs (AMD EPYC, Intel Xeon)."]}